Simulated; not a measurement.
{"formula": "Sr2U3S8", "space_group": "C2/m", "property": "Bader charges", "method": {"name": "r²SCAN+rVV10, with Bader's analysis of the density", "program": "our DFT code", "known_error": "In our tests on over 100 crystals, our DFT code's and VASP's mean charges of an element differed by 0.01 e in the median, and by about 0.3 e at most, in perchlorates, where our DFT code's match a calculation with all the electrons."}, "notes": ["Sites are numbered by element in the order of the structure's list, and are given only where an element's atoms differ by 0.05 e or more.", "A Bader charge is not an oxidation state: in a salt it's usually smaller, and in an alloy it also counts how the atoms share the space.", "Our own script averages the atoms' charges, and gives any maximum of the density on a bond between two like atoms of a non-metal or metalloid to those atoms.", "Electrons between the atoms, as in an electride, count as an atom's unless the density has a maximum there.", "The values leave out spin–orbit coupling.", "The remaining notes are on the crystal's structure and ground state.", "A partly filled 5f shell has several states in r²SCAN, and a calculation can end in one that is up to 0.1 eV per atom above the lowest, with another gap and another ranking of the magnetic orders.", "The ground state's moments on uranium are the spins alone, without the orbital moments that spin–orbit coupling brings. The real moments on uranium, and their order, may be quite different, or they may vanish.", "r²SCAN puts the filled 5f levels of uranium too high and the empty ones too low, which can close a gap, and then makes its magnetic order unreliable.", "r²SCAN+rVV10 can give a metal moments that are too large, or that the real one lacks, and can choose the wrong order."], "caution": "The crystal's structure or ground state is in some doubt; see the notes after the results.", "values": {"mean_charges_e": {"Sr": 1.58, "U": 2.11, "S": -1.19}, "charges_of_unlike_sites_e": {"S1": -1.17, "S2": -1.15, "S3": -1.21}, "mean_basin_volumes_Å3": {"Sr": 20.6, "U": 19.7, "S": 34.1}}, "structure": {"cell": {"a": 14.219, "b": 8.151, "c": 6.903, "beta": 110.35}, "sites": [["Sr", "4i", 0.2732, 0, 0.844], ["U", "2a", 0, 0, 0], ["U", "4h", 0, 0.259, 0.5], ["S", "4i", 0.1062, 0, 0.4152], ["S", "4i", 0.3874, 0, 0.5559], ["S", "8j", 0.1133, 0.2252, 0.9011]], "relaxed_in": "r²SCAN+rVV10", "starting_structure": "a calculated one from the Alexandria database"}, "ground_state": {"method": "r²SCAN+rVV10", "program": "our DFT code", "energy_above_hull_meV_per_atom": 98, "magnetic_order": "ferromagnetic", "kind_of_order_is_decided_in_this_method": false}, "notes_on_the_results": {"notes": ["The remaining notes are on the crystal's structure and ground state.", "The magnetic order is undecided, since the lowest states are too close to rank with confidence."]}, "run_times": {"this_property": ["Our DFT code, r²SCAN+rVV10 single point with Bader charges (13 atoms, 256 k-points, spin-polarised): 2.4 min on 16 vCPUs (Intel Xeon)."]}}